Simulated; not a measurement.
{"formula": "NaGdTeS", "space_group": "R3m", "property": "band gap", "method": {"name": "HSE06, without phonons or spin–orbit coupling, but for the values that name the coupling", "program": "dft", "known_error": "In our tests on 150 semiconductors to which it gave 1 to 4 eV, HSE06 missed the measured gap by 0.3 eV on average, and was up to about 1 eV too narrow in ionic ones."}, "notes": ["Whether the gap is direct is judged in the zone of the magnetic cell, which is 4 times as large as the crystal's primitive cell and folds its bands.", "That is with the moments along c, and is only an estimate, since a magnet's band edges may be other states in the two methods.", "The remaining notes are on the crystal's structure and ground state.", "r²SCAN+rVV10 can choose the wrong magnetic order, or give one to a crystal that really has none."], "values": {"band_gap_eV": 1.9, "gap_type": "direct", "least_direct_gap_eV": 1.9, "band_gap_with_spin_orbit_eV": 1.68}, "structure": {"cell": {"a": 4.206, "c": 21.102}, "sites": [["Na", "3a", 0, 0, 0], ["Gd", "3a", 0, 0, 0.4826], ["Te", "3a", 0, 0, 0.2388], ["S", "3a", 0, 0, 0.7498]], "relaxed_in": "r²SCAN+rVV10", "starting_structure": "a calculated one from the Open Quantum Materials Database"}, "ground_state": {"method": "r²SCAN+rVV10", "program": "dft", "energy_above_hull_meV_per_atom": 36, "band_gap_eV": 1.55, "band_gap_with_spin_orbit_eV": 1.33, "magnetic_order": "antiferromagnetic"}, "notes_on_the_results": {"notes": ["The gap with spin–orbit coupling is HSE06's, less the 0.22 eV that the coupling takes from the gap in r²SCAN+rVV10 on this structure."]}, "run_times": {"this_property": ["HSE06 single point with band energies (16 atoms, 20 k-points, bands at 6 k-points, spin-polarised): 2.6 min on 16 vCPUs (Intel Xeon).", "PBEsol+U single point (16 atoms, 6 k-points, spin-polarised): 17 s on 4 vCPUs (Intel Xeon).", "HSE06 single point (16 atoms, 20 k-points, spin-polarised): 72 s on 16 vCPUs (Intel Xeon).", "Together these used 63 vCPU-minutes."]}}